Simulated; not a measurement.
{"formula": "RbAg2PS4", "space_group": "I-42m", "property": "Bader charges", "method": {"name": "r²SCAN+rVV10, with Bader's analysis of the density", "program": "our DFT code", "known_error": "In our tests on over 100 crystals, our DFT code's and VASP's mean charges of an element differed by 0.01 e in the median, and by about 0.3 e at most, in perchlorates, where our DFT code's match a calculation with all the electrons."}, "notes": ["A Bader charge is not an oxidation state: in a salt it's usually smaller, and in an alloy it also counts how the atoms share the space.", "Our own script averages the atoms' charges, and gives any maximum of the density on a bond between two like atoms of a non-metal or metalloid to those atoms.", "The remaining notes are on the crystal's structure and ground state.", "r²SCAN+rVV10 puts Cu's and Ag's filled d levels too high, so such a compound's gap is typically 0.6 to 1.1 eV too narrow, and can close."], "caution": "The crystal's structure or ground state is in some doubt; see the notes after the results.", "structure": {"cell": {"a": 6.655, "c": 8.224}, "sites": [["Rb", "2a", 0, 0, 0], ["Ag", "4d", 0, 0.5, 0.25], ["P", "2b", 0, 0, 0.5], ["S", "8i", 0.1805, 0.1805, 0.3597]], "relaxed_in": "r²SCAN+rVV10", "starting_structure": "a calculated one from the Alexandria database"}, "values": {"mean_charges_e": {"Rb": 0.81, "Ag": 0.44, "P": 1.55, "S": -0.81}, "mean_basin_volumes_Å3": {"Rb": 24.2, "Ag": 22.2, "P": 10.4, "S": 25.8}}, "ground_state": {"method": "r²SCAN+rVV10", "program": "our DFT code", "energy_above_hull_meV_per_atom": 0, "magnetic_order": "none"}, "notes_on_the_results": {"notes": ["The remaining notes are on the crystal's structure and ground state.", "The crystal's relaxation moved far from the starting structure.", "The crystal's relaxation began in space group I222 with 8 atoms in the primitive cell, and ended within 0.03 Å of the higher symmetry of space group I-42m."]}, "run_times": {"this_property": ["Our DFT code, r²SCAN+rVV10 single point with Bader charges (8 atoms, 192 k-points): 23 s on 4 vCPUs (Intel Xeon)."]}}